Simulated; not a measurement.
{"formula": "NiRhNbO6", "space_group": "P4_2nm", "property": "electronic permittivity and Born charges", "method": {"name": "HSE06 perturbation theory, with the ions held, on the structure from r²SCAN+U (U = 2.4 eV on Ni), in its magnetic order", "program": "dft", "known_error": "In our tests of HSE06 on 15 magnetic insulators, beside four in which it gave no value or didn't finish, the electronic permittivity was typically 6% from the measured one, and no crystal's mean error was much over 10%, except in two compounds of Eu, whose values were 20 and 51% too high, but no tested crystal had a moment on a 4d or 5d metal."}, "notes": ["The indices and the reflectance, at normal incidence, hold well below the gap and above the vibrations, and the polarisability is by Clausius and Mossotti's relation. A single permittivity is a mean over directions, and the single index and the reflectance follow from the mean electronic permittivity. The principal indices are listed lowest first, and the birefringence is their spread.", "Tensors have x along a and y in the plane of a and b, and a Born tensor is that of the atom at its site's listed position, with a row for each direction of the field. An element's sites are numbered in the structure's order.", "The structure's stability wasn't tested in HSE06.", "The remaining notes are on the crystal's structure and ground state.", "r²SCAN+U can choose the wrong magnetic order, or give one to a crystal that really has none."], "caution": "Some of these results are doubtful; see the notes after them.", "values": {"electronic_permittivity": 11.3, "refractive_index": 3.35, "principal_refractive_indices": [3.259, 3.401, 3.401], "birefringence": 0.142, "reflectance_below_the_gap": 0.292, "electronic_polarisability_Å3_per_formula_unit": 17.9, "electronic_permittivity_tensor": [[11.6, 0, 0], [0, 11.6, 0], [0, 0, 10.6]], "born_charges_e": [{"site": "Ni", "mean": 2.15, "tensor": [[2.17, -0.07, 0], [-0.07, 2.17, 0], [0, 0, 2.1]]}, {"site": "Rh", "mean": 7.98, "tensor": [[8.0, -2.46, 0], [-2.46, 8.0, 0], [0, 0, 7.94]]}, {"site": "Nb", "mean": 9.75, "tensor": [[9.5, -0.51, 0], [-0.51, 9.5, 0], [0, 0, 10.24]]}, {"site": "O1", "mean": -2.83, "tensor": [[-1.92, -0.46, -0.38], [-0.46, -1.92, -0.38], [0.3, 0.3, -4.66]]}, {"site": "O2", "mean": -3.45, "tensor": [[-3.73, -1.92, 0.73], [-1.92, -3.73, 0.73], [1.52, 1.52, -2.91]]}, {"site": "O3", "mean": -3.65, "tensor": [[-4.19, -2.85, -1.79], [-2.85, -4.19, -1.79], [-0.91, -0.91, -2.58]]}]}, "structure": {"cell": {"a": 4.615, "c": 9.117}, "sites": [["Ni", "2a", 0, 0, 0], ["Rh", "2a", 0, 0, 0.3346], ["Nb", "2a", 0, 0, 0.6653], ["O", "4c", 0.1947, 0.1947, 0.5015], ["O", "4c", 0.1969, 0.1969, 0.1721], ["O", "4c", 0.2075, 0.2075, 0.8285]], "relaxed_in": "r²SCAN+U (U = 2.4 eV on Ni)", "starting_structure": "a calculated one from the Alexandria database"}, "ground_state": {"method": "r²SCAN+U", "program": "dft", "energy_above_hull_meV_per_atom": 89, "magnetic_order": "antiferromagnetic"}, "notes_on_the_results": {"notes": ["Where the gap without exact exchange is narrow or closed, as it is here, HSE06's electronic permittivity can be far off.", "The remaining notes are on the crystal's structure and ground state.", "The crystal has moments on Rh, which has no U, and in our tests on such compounds the gap in r²SCAN+U was typically a third of HSE06's.", "The ground state leaves out spin–orbit coupling, which is strong on Rh, and can change or remove the moments, and with them the order and any gap."]}, "run_times": {"this_property": ["HSE06 single point (36 atoms, 32 k-points, spin-polarised): 11 min on 16 vCPUs (AMD EPYC).", "HSE06 DFPT permittivity and Born charges with their ground state (36 atoms, 32 k-points, further k-points of its own for the field's response, spin-polarised): 17 min on 32 vCPUs (AMD EPYC).", "Together these used 12 vCPU-hours."]}}